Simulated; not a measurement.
{"material": "amorphous Si oxynitride with 30% N", "nominal_atomic_percent": {"N": 19.05, "O": 44.44, "Si": 36.51}, "how_its_cells_were_made": "The learned potential PET-MAD-S 1.6 cooled 6 melts of about 101 atoms (starting temperature 4100 to 4400 K) at 91 to 96 K/ps, with its pressure corrected to DFT's, to 45% of their starting temperature, and then to 300 K in a few ps. VASP, in r²SCAN+rVV10 without spin, then relaxed each glass's atoms and volume at 0 K. Springs kept the hot anions from pairing. So fast a quench leaves more disorder than a real glass has, and the composition may really crystallise or unmix.", "cell": "Number 3 of 6. One cell's values scatter about the glass's.", "atoms_in_the_cell": {"N": 20, "O": 46, "Si": 38}, "structure": {"method": "A learned potential's quench, last relaxed in r²SCAN+rVV10 by our DFT code.", "cubic_cell_side_angstrom": 11.141, "positions_angstrom": {"N": [[7.46, 10.43, 10.21], [7.46, 4.81, 9.21], [9.59, 4.35, 8.11], [10.0, 6.28, 10.3], [9.54, 7.6, 5.94], [0.06, 9.98, 6.24], [7.12, 5.92, 3.68], [4.62, 10.83, 8.83], [8.82, 1.69, 1.67], [3.41, 2.96, 9.04], [7.14, 0.02, 7.66], [5.01, 1.66, 6.91], [9.56, 9.5, 8.17], [2.73, 0.73, 0.05], [5.38, 10.02, 5.99], [7.57, 5.41, 6.4], [2.03, 2.26, 2.32], [6.26, 1.84, 9.36], [10.42, 0.68, 3.99], [9.41, 8.6, 10.85]], "O": [[9.21, 3.12, 3.96], [3.32, 7.27, 9.57], [9.89, 5.94, 3.82], [4.02, 2.02, 4.28], [10.84, 3.52, 1.9], [3.24, 3.47, 6.28], [9.11, 10.23, 1.72], [7.66, 2.73, 7.11], [3.04, 10.55, 6.76], [3.65, 8.05, 7.04], [6.87, 9.04, 1.2], [1.7, 9.68, 8.71], [6.75, 8.6, 4.19], [0.72, 9.51, 3.65], [1.1, 3.72, 7.85], [5.06, 7.64, 2.58], [8.36, 10.04, 5.56], [10.4, 2.55, 6.29], [1.13, 2.48, 10.75], [1.91, 0.5, 4.56], [5.43, 6.54, 8.27], [1.63, 5.06, 2.69], [1.99, 0.94, 8.59], [8.49, 4.5, 1.91], [0.65, 3.17, 4.33], [4.16, 9.46, 0.87], [8.68, 6.94, 8.38], [8.99, 1.06, 8.86], [5.69, 3.79, 5.17], [0.18, 0.47, 1.35], [3.07, 8.89, 4.69], [3.63, 0.17, 2.53], [4.78, 5.08, 10.32], [8.81, 7.01, 1.74], [0.11, 7.85, 8.47], [2.28, 7.6, 2.66], [0.27, 6.95, 1.27], [3.0, 5.53, 7.74], [10.98, 5.22, 6.07], [5.28, 7.29, 0.11], [0.9, 7.23, 4.87], [2.81, 6.08, 0.65], [5.46, 4.02, 7.97], [5.36, 0.48, 0.38], [5.26, 6.47, 5.07], [7.09, 8.15, 6.77]], "Si": [[2.9, 10.76, 8.36], [8.59, 5.82, 2.83], [4.52, 2.72, 5.63], [1.38, 1.47, 0.92], [1.7, 6.39, 1.78], [9.95, 7.17, 0.6], [5.38, 8.45, 1.21], [8.39, 10.65, 8.77], [9.05, 5.41, 9.32], [7.56, 1.6, 8.24], [0.51, 10.8, 4.63], [9.84, 0.5, 2.15], [10.42, 2.31, 4.67], [1.74, 8.29, 3.98], [5.82, 5.18, 9.08], [3.99, 6.44, 10.78], [10.64, 6.48, 5.15], [2.86, 1.26, 3.46], [9.8, 7.89, 9.3], [3.83, 6.87, 8.09], [8.21, 9.65, 0.48], [3.94, 11.08, 0.96], [2.69, 3.95, 7.74], [4.97, 2.53, 8.44], [6.89, 9.3, 5.62], [7.94, 4.23, 7.59], [1.03, 3.57, 2.81], [0.34, 9.39, 7.9], [5.47, 0.03, 7.26], [3.81, 9.3, 6.04], [5.94, 0.24, 10.04], [10.85, 3.94, 7.05], [6.0, 7.22, 3.79], [6.39, 5.23, 5.11], [2.37, 1.86, 9.87], [9.61, 9.3, 6.29], [9.26, 3.12, 2.28], [8.18, 6.97, 6.78]]}}, "density": {"method": "The volume that VASP's r²SCAN+rVV10 gave after the learned potential's quench.", "known_error": "It was 4% from the measured density (root mean square) in 45 oxide glasses and dense films.", "g_per_cm3": 2.5}, "thermal_conductivity": {"method": "Calculated by the harmonic theory of Allen and Feldman, in r²SCAN+rVV10 without spin, by our plane-wave PAW DFT code. That relaxed the cell's atoms again at its volume, to 0.003 eV/Å, and found its force constants by perturbation theory, at 500 eV and Γ. They were interpolated to 4×4×4 wavevectors, with the long-ranged forces of the Born charges. A mode's diffusivity sums its couplings to the others by the heat flux, and we gave that sum's delta function a Gaussian's standard deviation of 1.6 meV, which is four spacings of the lower half of the modes. The modes have Bose–Einstein statistics, and the structure is frozen at every temperature. Anharmonicity, the long free paths of sound waves, any electrons' heat and a film's interfaces are left out.", "known_error": "It usually reads low, and it failed its check on films. For about 55 bulk oxide glasses at room temperature, it gave a median 0.8 of the measured value, and 0.65 to 1.1 for eight in ten. About a quarter of those were measured as diffusivities, which we multiplied by our own heat capacities. For 19 oxide and nitride films the median was 0.8 too, but that range was 0.5 to 1.6, and it predicted the changes between one laboratory's films no better than assuming none. In–Zn and In–Ga–Zn oxides read 0.45 to 0.75, and no oxide of Hf or Zr could be checked. Other temperatures are nearly unchecked, and the cold values can be much lower still, as Si₃N₄'s was at 100 K.", "at_300_k_w_per_m_k": 0.939, "along_x_y_and_z_at_300_k_w_per_m_k": [0.927, 0.967, 0.924], "by_temperature_w_per_m_k": {"100 K": 0.405, "150 K": 0.604, "200 K": 0.75, "250 K": 0.858, "300 K": 0.939, "400 K": 1.05, "500 K": 1.12, "600 K": 1.17}}, "dielectric_response": {"method": "Perturbation theory in r²SCAN+rVV10 by our DFT code, on a shifted 2×2×2 mesh, with the ions' part from the harmonic modes at Γ. One soft mode can dominate that part in a cell.", "known_error": "These weren't themselves checked against measurements. In 356 oxide cells both constants were a median 2% above those of a method in VASP, whose static constant erred by about 25% against measured oxides. That one was 1.6 to 1.8 times too high for five of nine films with much La or Zr, and only 0.4 to 0.6 of the four highest measured constants, those of Nb₂O₅, SrTa₂O₆, LaLuO₃ and a bismuth borate.", "electronic_dielectric_constant": 2.65, "static_dielectric_constant": 5.0, "mean_born_charges_e": {"N": -2.02, "O": -1.72, "Si": 3.14}}, "run_times": ["r²SCAN+rVV10 relaxation, perturbation theory with a field and Allen–Feldman sums in our DFT code (104 atoms): 486 s on 16 vCPUs (AMD EPYC)."]}